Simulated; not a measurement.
{"formula": "Ti2AuSn", "space_group": "P4/mmm", "property": "Mössbauer parameters", "of": {"nucleus": "119Sn"}, "method": {"name": "r²SCAN", "program": "dft", "known_error": "In our tests its isomer shifts missed 27 measured ones by 0.12 mm/s on average, and its splittings were typically a quarter off, and too large for tin(II)."}, "notes": ["The parameters are for atoms at rest. Velocities are for the γ ray of 23.87 keV. The splitting has the sign of eQVzz, for the excited level's tabulated quadrupole moment Q of −132 mb (Stone, IAEA, INDC(NDS)-0833, 2021).", "The hyperfine field rests on the calculated magnetic order, leaves out its orbital and dipolar parts, and isn't given as a value. At Sb in Pd₂MnSb it was 15% too large (Phys. Rev. C 13, OSTI 7362589).", "The isomer shift is against CaSnO₃ or SnO₂, from the density at the nucleus by a straight line that is fitted to the measured shifts of 27 sites. How well it ranks similar crystals hasn't been tested.", "Spin–orbit coupling is left out, which can move the gradients at and beside Au and Sn. In our tests it moved some heavy elements' by next to nothing, and Bi's in Bi₂Se₃ by over half.", "The gradients are those of the magnetic state, whose order, uneven filling of the orbitals or slight distortion can give a site a gradient or an asymmetry that the structure's symmetry forbids.", "The remaining notes are on the crystal's structure and ground state.", "r²SCAN can give a metal moments that are too large, or that the real one lacks, and can choose the wrong order."], "values": {"sites": {"Sn": {"isomer_shift_mm_per_s": 1.59, "quadrupole_splitting_mm_per_s": 1.28, "Vzz_1e21_V_per_m2": -15.5, "asymmetry": 0, "Vzz_axis": "along c", "contact_hyperfine_field_T": null}}}, "structure": {"cell": {"a": 4.116, "c": 4.251}, "sites": [["Ti", "2e", 0, 0.5, 0.5], ["Au", "1a", 0, 0, 0], ["Sn", "1c", 0.5, 0.5, 0]], "relaxed_in": "r²SCAN", "starting_structure": "a calculated one from the Alexandria database"}, "ground_state": {"method": "r²SCAN", "program": "dft", "energy_above_hull_meV_per_atom": 0, "magnetic_order": "antiferromagnetic"}, "notes_on_the_results": {"notes": ["At Sn the calculation gives a contact hyperfine field of zero.", "By Löwdin's projections, Sn's valence shell holds 1.44 s and 3.32 p electrons, of which the p orbital along the axis of Vzz holds 1.19 electrons, and the two across it 1.07 each on average. These counts move charge from anions to cations, so they compare only between sites with like neighbours, and to about 0.03 electron. In our tests an imbalance of under 0.2 electron followed the gradient poorly. In a few test crystals an s electron was worth about +3.6 mm/s of shift, and a p electron −0.4."]}, "run_times": {"this_property": ["r²SCAN single point with electric field gradients, 2 runs (8 atoms, spin-polarised): 20 s (1,210 k-points) and 31 s (2,700 k-points) on 16 vCPUs (AMD EPYC).", "r²SCAN single point (8 atoms, 576 k-points, spin-polarised): 43 s on 4 vCPUs (AMD EPYC).", "Together these used 16 vCPU-minutes."]}}